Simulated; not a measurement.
{"formula": "Gd6NiTe2", "space_group": "P-62m", "property": "Raman spectrum", "method": {"name": "harmonic modes at Γ, from force constants by displacements in r²SCAN+rVV10", "program": "The DFT code, with our own scripts for the modes and their symmetries", "known_error": "In our tests on 8 metals, half of 23 measured Raman lines were met within 2.1%, but three were 13 to 15% off."}, "notes": ["Only a few kinds of bond are examined in naming a mode's motion, so it may also stretch others.", "The lines' areas aren't calculated.", "Scattering by magnons is left out.", "The k-points can move a metal's low modes far: in our tests a denser mesh raised one by half in one metal, and made a large imaginary one real in another.", "The values leave out spin–orbit coupling."], "caution": "Some of these results are doubtful; see the notes after them.", "structure": {"cell": {"a": 8.378, "c": 3.992}, "sites": [["Gd", "3f", 0.4085, 0, 0], ["Gd", "3g", 0.7637, 0, 0.5], ["Ni", "1a", 0, 0, 0], ["Te", "2d", "1/3", "2/3", 0.5]], "relaxed_in": "r²SCAN+rVV10", "starting_structure": "a calculated one from the Open Quantum Materials Database"}, "values": {"lines_allowed_by_symmetry": 10, "strongest_line_cm-1": null, "strongest_line_percent_of_area": null, "strongest_line_efficiency_1e-9_per_cm_per_sr": null, "total_efficiency_1e-9_per_cm_per_sr": null, "lines": [{"frequency_cm-1": 59, "symmetry": "E′", "kinetic_energy_and_motion": "Gd 67%, Te 27%"}, {"frequency_cm-1": 71, "symmetry": "E′", "kinetic_energy_and_motion": "Gd 73%, Te 15%"}, {"frequency_cm-1": 74, "symmetry": "E″", "kinetic_energy_and_motion": "Gd 100%"}, {"frequency_cm-1": 76, "symmetry": "A1′", "kinetic_energy_and_motion": "Gd 100%"}, {"frequency_cm-1": 95, "symmetry": "E″", "kinetic_energy_and_motion": "Gd 100%"}, {"frequency_cm-1": 101, "symmetry": "E′", "kinetic_energy_and_motion": "Gd 82%"}, {"frequency_cm-1": 123, "symmetry": "E′", "kinetic_energy_and_motion": "Ni 49%, Gd 28%, Te 23%"}, {"frequency_cm-1": 128, "symmetry": "E′", "kinetic_energy_and_motion": "Te 55%, Gd 39%; stretches Gd–Te"}, {"frequency_cm-1": 133, "symmetry": "A1′", "kinetic_energy_and_motion": "Gd 100%"}, {"frequency_cm-1": 133, "symmetry": "E′", "kinetic_energy_and_motion": "Te 48%, Gd 36%, Ni 16%; stretches Gd–Te"}], "optical_modes_by_where_symmetry_allows_them": {"Raman": "2A1′ + 2E″", "infrared": "3A2″", "Raman and infrared": "6E′", "neither Raman nor infrared": "A1″ + 2A2′"}}, "ground_state": {"method": "r²SCAN+rVV10", "program": "dft", "energy_above_hull_meV_per_atom": 0, "magnetic_order": "ferromagnetic"}, "notes_on_the_results": {"notes": ["In r²SCAN+rVV10 the crystal has no gap, so any laser would be in resonance.", "A separate calculation of its harmonic spectrum, by frozen waves, found no imaginary mode at its own wavevectors.", "The remaining notes are on the crystal's structure and ground state.", "r²SCAN+rVV10 can choose the wrong magnetic order in a metal."]}, "run_times": {"this_property": ["r²SCAN+rVV10 finite-difference Γ-point phonons with their ground state (9 atoms, 468 k-points, spin-polarised): 27 min on 16 vCPUs (Intel Xeon)."]}}